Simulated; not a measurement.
{"formula": "Zn2AsPO7", "space_group": "Cm", "property": "band gap under pressure", "method": {"name": "r²SCAN, from cells of slightly less and more volume with the shape and atoms relaxed, at 0 K", "program": "dft", "known_error": "In our tests of r²SCAN on nine mostly stiff crystals without moments, the gap's dE/d ln V was on average 1.0 eV from the measured one and its dE/dP 7 meV per GPa, though a soft crystal's error per GPa can be many times that."}, "notes": ["The remaining notes are on the crystal's structure and ground state.", "The gap in r²SCAN is typically 20 to 30% too narrow, by our tests."], "caution": "Some of these results are doubtful; see the notes after them.", "values": {"gap_slope_with_pressure_meV_per_GPa": null, "gap_slope_with_log_volume_eV": null, "least_direct_gap_slope_with_log_volume_eV": null, "hydrostatic_bulk_modulus_GPa": 74.4}, "structure": {"cell": {"a": 6.682, "b": 8.31, "c": 4.726, "beta": 106.42}, "sites": [["Zn", "4b", 0, 0.1927, 0], ["As", "2a", 0.258, 0, 0.6182], ["P", "2a", 0.6954, 0, 0.4389], ["O", "2a", 0.0975, 0, 0.2756], ["O", "2a", 0.5096, 0, 0.5876], ["O", "2a", 0.8853, 0, 0.7164], ["O", "4b", 0.1893, 0.3481, 0.2607], ["O", "4b", 0.2527, 0.1678, 0.8145]], "relaxed_in": "r²SCAN", "starting_structure": "a calculated one from the Open Quantum Materials Database"}, "ground_state": {"method": "r²SCAN", "program": "dft", "energy_above_hull_meV_per_atom": 13, "band_gap_eV": 3.36, "magnetic_order": "none"}, "notes_on_the_results": {"notes": ["With 2% less and more volume (steps of 0.02 in ln V), and the shape and atoms relaxed, the pressure changes by +1.38 and −1.59 GPa, which is a bulk modulus of 74.4 GPa. Each 1% of volume changes a by 0.72%, b by 0.08% and c by 0.49%, and the angles too.", "The r²SCAN gap changes by +105 meV when squeezed and by −82 meV when stretched. Those make no single slope. The squeezed side alone gives a dE/d ln V of −5.26 eV and the stretched side −4.10, and neither counts as a result.", "The least direct gap changes by +110 meV when squeezed and by −91 meV when stretched. Those make no single slope. The squeezed side alone gives a dE/d ln V of −5.49 eV and the stretched side −4.55, and neither counts as a result.", "Its elastic constants didn't settle whether the structure is mechanically stable, and these results are for it with its symmetry kept."]}, "run_times": {"this_property": ["r²SCAN relaxation in a fixed cell, 9 runs (11 atoms, 288 k-points): from 11 s (3 steps) to 27 s (7 steps) on 16 vCPUs (AMD EPYC), summing to 2.9 min.", "r²SCAN single point with band energies, 3 runs (11 atoms, 80 k-points, bands at 67 k-points): 15 s each on 4 vCPUs (AMD EPYC), summing to 45 s.", "Together these used 50 vCPU-minutes."]}}